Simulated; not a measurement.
{"formula": "Li5ReN4", "space_group": "Pmmn", "property": "phonon spectrum", "method": {"name": "harmonic phonons by finite displacements in r²SCAN", "program": "The DFT code for the forces and phonopy 4.13 for the interpolation, with our own scripts for the force constants and sums", "known_error": "In our tests of r²SCAN on insulators without moments, the highest optical frequency at Γ, without any longitudinal shift, was typically 1.3% from the measured one (91 crystals) and the entropy at 298 K 1.2% (62), with nine in ten within about 6 and 4%, but one soft polar mode was 30% too low."}, "notes": ["The force constants are from frozen waves at 9 distinct wavevectors, on a superlattice that is at least 16 Å across.", "The LO–TO splitting is from Born charges and ε∞ found by perturbation theory with r²SCAN.", "The sums over the modes are given whether or not the crystal survives to each temperature, and leave out anharmonicity and thermal expansion.", "An instability between the calculated wavevectors could be missed, as could a weak one to a uniform strain.", "The Debye temperature is that of a Debye spectrum with the same mean frequency, and can lie far from the usual one, which rests on the sound waves.", "The dispersion's lines are in the reciprocal axes of the conventional cell, and run from Γ up to the wave that doubles the primitive cell. A point with * is interpolated, which is least sure for the lowest branches, and can make a real mode imaginary. At ζ = 0 the longitudinal modes have their shift for that direction.", "Wavevectors q are in the reciprocal axes of the conventional cell.", "The values leave out spin–orbit coupling.", "The remaining notes are on the crystal's structure and ground state.", "The gap in r²SCAN is typically 20 to 30% too narrow, by our tests."], "values": {"has_imaginary_modes": false, "highest_frequency_cm-1": 965, "optical_frequencies_at_gamma_cm-1": [119, 126, 139, 200, 222, 251, 255, 262, 263, 266, 273, 279, 285, 287, 293, 324, 329, 330, 333, 347, 363, 373, 379, 386, 388, 408, 420, 434, 437, 443, 447, 452, 453, 455, 456, 456, 472, 477, 489, 490, 508, 518, 519, 528, 529, 536, 538, 540, 551, 812, 817, 830, 830, 833, 865, 956, 963], "frequencies_at_zone_boundary_cm-1": {"q = (0, 0, 1/2)": [72, 101, 114, 122, 127, 130, 201, 202, 222, 238, 245, 254, 273, 273, 281, 299, 304, 306, 308, 319, 358, 365, 375, 375, 375, 387, 395, 408, 418, 424, 428, 430, 436, 446, 451, 454, 459, 466, 466, 478, 479, 482, 484, 496, 499, 501, 505, 507, 530, 553, 556, 599, 806, 811, 827, 830, 871, 891, 963, 964], "q = (1/2, 0, 0)": [80, 80, 82, 82, 121, 121, 228, 228, 247, 247, 253, 253, 259, 259, 290, 290, 298, 298, 318, 318, 351, 351, 357, 357, 363, 363, 407, 407, 415, 415, 434, 434, 443, 443, 447, 447, 456, 456, 460, 460, 479, 479, 512, 512, 518, 518, 536, 536, 536, 536, 575, 575, 823, 823, 823, 823, 888, 888, 960, 960], "q = (0, 1/2, 0)": [85, 85, 87, 87, 117, 117, 207, 207, 251, 251, 259, 259, 268, 268, 291, 291, 304, 304, 319, 319, 333, 333, 346, 346, 386, 386, 401, 401, 403, 403, 432, 432, 434, 434, 452, 452, 461, 461, 486, 486, 496, 496, 503, 503, 522, 522, 532, 532, 541, 541, 559, 559, 821, 821, 821, 821, 893, 893, 960, 960], "q = (1/2, 1/2, 0)": [87, 87, 93, 93, 139, 139, 206, 206, 225, 225, 264, 264, 272, 272, 297, 297, 298, 298, 332, 332, 347, 347, 360, 360, 363, 363, 391, 391, 414, 414, 434, 434, 438, 438, 441, 441, 458, 458, 477, 477, 492, 492, 508, 508, 510, 510, 533, 533, 536, 536, 598, 598, 804, 804, 818, 818, 896, 896, 960, 960], "q = (0, 1/2, 1/2)": [93, 93, 104, 104, 148, 148, 216, 216, 234, 234, 258, 258, 269, 269, 285, 285, 300, 300, 330, 330, 334, 334, 373, 373, 399, 399, 403, 403, 413, 413, 417, 417, 440, 440, 456, 456, 473, 473, 479, 479, 480, 480, 481, 481, 502, 502, 518, 518, 524, 524, 579, 579, 817, 817, 855, 855, 857, 857, 962, 962], "q = (1/2, 0, 1/2)": [104, 104, 104, 104, 144, 144, 184, 184, 231, 231, 267, 267, 278, 278, 302, 302, 308, 308, 318, 318, 364, 364, 369, 369, 372, 372, 389, 389, 420, 420, 434, 434, 439, 439, 446, 446, 454, 454, 476, 476, 494, 494, 500, 500, 501, 501, 510, 510, 510, 510, 588, 588, 819, 819, 835, 835, 870, 870, 963, 963], "q = (1/2, 1/2, 1/2)": [120, 120, 125, 125, 127, 127, 209, 209, 238, 238, 254, 254, 268, 268, 286, 286, 317, 317, 323, 323, 346, 346, 350, 350, 385, 385, 408, 408, 418, 418, 427, 427, 439, 439, 459, 459, 468, 468, 472, 472, 482, 482, 498, 498, 504, 504, 508, 508, 522, 522, 571, 571, 837, 837, 840, 840, 858, 858, 962, 962]}, "dispersion_cm-1": {"(ζ, 0, 0)": {"ζ = 0": [0, 0, 0, 119, 126, 139, 200, 222, 251, 255, 263, 264, 266, 273, 279, 285, 291, 293, 324, 329, 330, 333, 347, 364, 373, 379, 386, 388, 408, 420, 434, 437, 443, 447, 451, 453, 455, 456, 456, 477, 489, 490, 508, 512, 518, 519, 529, 536, 538, 540, 551, 589, 817, 830, 831, 833, 865, 899, 956, 963], "ζ = 1/4*": [37, 43, 69, 109, 116, 138, 211, 226, 251, 251, 253, 260, 263, 267, 285, 292, 298, 298, 305, 325, 341, 347, 348, 361, 368, 374, 388, 405, 413, 418, 432, 434, 444, 445, 448, 450, 451, 455, 461, 476, 477, 495, 499, 515, 518, 520, 533, 536, 537, 539, 559, 586, 818, 827, 829, 829, 872, 896, 957, 962], "ζ = 1/2": [80, 80, 82, 82, 121, 121, 228, 228, 247, 247, 253, 253, 259, 259, 290, 290, 298, 298, 318, 318, 351, 351, 357, 357, 363, 363, 407, 407, 415, 415, 434, 434, 443, 443, 447, 447, 456, 456, 460, 460, 479, 479, 512, 512, 518, 518, 536, 536, 536, 536, 575, 575, 823, 823, 823, 823, 888, 888, 960, 960]}, "(0, ζ, 0)": {"ζ = 0": [0, 0, 0, 119, 126, 139, 200, 232, 251, 257, 262, 263, 266, 273, 279, 285, 287, 293, 325, 329, 330, 333, 347, 363, 373, 379, 386, 388, 408, 420, 434, 437, 443, 451, 452, 455, 456, 456, 472, 477, 487, 489, 508, 518, 519, 528, 529, 536, 538, 540, 551, 562, 812, 830, 831, 833, 865, 906, 956, 963], "ζ = 1/4*": [42, 45, 70, 117, 121, 125, 201, 232, 241, 255, 257, 260, 263, 275, 281, 287, 298, 308, 320, 325, 329, 334, 341, 365, 369, 386, 390, 391, 407, 420, 429, 436, 437, 438, 453, 455, 458, 466, 468, 490, 491, 493, 509, 511, 511, 526, 531, 535, 536, 546, 554, 561, 814, 825, 826, 829, 876, 903, 957, 962], "ζ = 1/2": [85, 85, 87, 87, 117, 117, 207, 207, 251, 251, 259, 259, 268, 268, 291, 291, 304, 304, 319, 319, 333, 333, 346, 346, 386, 386, 401, 401, 403, 403, 432, 432, 434, 434, 452, 452, 461, 461, 486, 486, 496, 496, 503, 503, 522, 522, 532, 532, 541, 541, 559, 559, 821, 821, 821, 821, 893, 893, 960, 960]}, "(0, 0, ζ)": {"ζ = 0": [0, 0, 0, 119, 126, 139, 200, 222, 251, 255, 262, 263, 266, 273, 279, 285, 287, 305, 324, 330, 333, 338, 349, 363, 373, 379, 386, 388, 408, 420, 434, 437, 443, 447, 451, 453, 455, 456, 457, 472, 477, 489, 490, 508, 519, 528, 529, 536, 538, 540, 545, 603, 812, 817, 830, 831, 833, 930, 956, 963], "ζ = 1/4*": [45, 63, 92, 118, 126, 135, 210, 212, 232, 235, 253, 261, 264, 281, 291, 292, 303, 308, 310, 311, 336, 350, 354, 365, 384, 388, 400, 411, 421, 427, 433, 433, 435, 437, 443, 448, 449, 452, 458, 472, 480, 482, 503, 509, 511, 514, 517, 518, 532, 550, 555, 599, 808, 814, 829, 833, 846, 916, 959, 964], "ζ = 1/2": [72, 101, 114, 122, 127, 130, 201, 202, 222, 238, 245, 254, 273, 273, 281, 299, 304, 306, 308, 319, 358, 365, 375, 375, 375, 387, 395, 408, 418, 424, 428, 430, 436, 446, 451, 454, 459, 466, 466, 478, 479, 482, 484, 496, 499, 501, 505, 507, 530, 553, 556, 599, 806, 811, 827, 830, 871, 891, 963, 964]}}, "density_of_states": {"bin_width_cm-1": 50, "percent_of_modes": [0, 3, 6, 0, 7, 10, 10, 8, 13, 14, 12, 3, 0, 0, 0, 0, 7, 3, 0, 3]}, "mean_frequency_cm-1": 433, "mean_frequency_by_element_cm-1": {"Li": 403, "Re": 206, "N": 527}, "debye_temperature_of_the_mean_frequency_K": 830, "widest_gap_cm-1": 201, "branch_groups": [{"branches": 6, "range_cm-1": [0, 148], "kinetic_energy_percent": {"Re": 77, "N": 17}}, {"branches": 46, "range_cm-1": [184, 603], "kinetic_energy_percent": {"Li": 64, "N": 34}}, {"branches": 6, "range_cm-1": [804, 930], "kinetic_energy_percent": {"N": 90}}, {"branches": 2, "range_cm-1": [956, 965], "kinetic_energy_percent": {"N": 98}}], "zero_point_energy_meV_per_atom": 80.5, "vibrational_free_energy_meV_per_atom": {"50 K": 80, "100 K": 80, "200 K": 74, "298 K": 62, "600 K": -8, "1000 K": -154}, "vibrational_entropy_J_per_K_mol_atoms": {"50 K": 0.6, "100 K": 2.6, "200 K": 8.6, "298 K": 14.7, "600 K": 28.9, "1000 K": 40.8}, "isochoric_heat_capacity_J_per_K_mol_atoms": {"50 K": 1.4, "100 K": 5.0, "200 K": 12.8, "298 K": 17.4, "600 K": 22.5, "1000 K": 24.0}, "isochoric_specific_heat_at_298_K_J_per_g_K": 0.629, "mean_on_site_force_constant_N_per_m": {"Li": 72, "Re": 982, "N": 282}, "rms_displacement_along_one_axis_at_298_K_Å": {"Li": 0.109, "Re": 0.061, "N": 0.082}, "rms_displacement_along_one_axis_at_0_K_Å": {"Li": 0.082, "Re": 0.028, "N": 0.056}, "rms_displacement_by_axis_at_298_K_Å": {"Li": {"a": 0.113, "b": 0.106, "c": 0.106}, "Re": {"a": 0.062, "b": 0.06, "c": 0.062}, "N": {"a": 0.082, "b": 0.083, "c": 0.082}}}, "structure": {"origin_choice": 2, "cell": {"a": 6.602, "b": 6.683, "c": 4.866}, "sites": [["Li", "2a", 0.25, 0.25, 0.1983], ["Li", "8g", 0.0127, 0.5514, 0.2553], ["Re", "2b", 0.25, 0.75, 0.7775], ["N", "4e", 0.25, 0.5219, 0.9815], ["N", "4f", 0.5204, 0.25, 0.427]], "relaxed_in": "r²SCAN", "starting_structure": "a calculated one from the Materials Project"}, "ground_state": {"method": "r²SCAN", "program": "dft", "energy_above_hull_meV_per_atom": 0, "magnetic_order": "none"}, "notes_on_the_results": {"notes": ["The optical frequencies at Γ are without the shift of the longitudinal modes, which takes none above the highest.", "The zone's boundary is listed only where a wave doubles the cell. The softest mode there has 69% of its kinetic energy on Re, 20% on N and 11% on Li, and moves the atoms mostly along a."]}, "run_times": {"this_property": ["r²SCAN single point, 19 runs (20 atoms, 64 k-points): 13 to 20 s each on 4 vCPUs (AMD EPYC), summing to 5.7 min.", "r²SCAN single point, 91 runs: from 7 s (40 atoms, 32 k-points) to 25 s (80 atoms, 16 k-points) on 16 vCPUs (AMD EPYC), summing to 20 min.", "r²SCAN DFPT permittivity and Born charges with their ground state (20 atoms, 48 k-points, further k-points of its own for the field's response): 11 s on 16 vCPUs (AMD EPYC).", "phonopy, phonon spectrum and thermal properties from given force constants (20 atoms): 4 s on 4 vCPUs (AMD EPYC).", "phonopy, phonon density of states from given force constants (20 atoms): 3 s on 4 vCPUs (AMD EPYC).", "phonopy, phonon dispersion from given force constants (20 atoms): 2 s on 4 vCPUs (AMD EPYC).", "Together these used 5.9 vCPU-hours."]}}